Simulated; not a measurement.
{"what": "The passage of one Kr atom from the gas through graphene with no defect.", "series": ["Gases through graphene with no defect (the gas changes)", "Kr through openings in graphene (the opening changes)", "Kr through sheets with no defect (the sheet changes)"], "method": "Plane-wave PAW DFT in VASP 6.6.1, with Gaussian smearing of 0.05 eV, and a correction of the energy for the cell's dipole. Structures, and every value that names no other method, are from r²SCAN+rVV10 on a shifted 2×2 k-mesh, at its own lattice constant. Structures, paths and vibrations are on quicker settings (450 eV, coarser grids and softer datasets), and the values under energies are single points at 500 eV. At each minimum and top the next lower total moment was tried too. So was the next higher, if the free guest and the empty sheet have that much, if moments were opposed, or if the gap for turning a spin was under 1.2 eV. Where a low-lying state had two or more unpaired electrons on separate atoms, one start with those opposed was tried as well. The values of HSE06+D3(BJ), rev-vdW-DF2, RPBE+D3(0) are single points at those structures, from r²SCAN+rVV10's lowest spin state and any of another total within 0.4 eV, and not their own minima or saddles. D3 is added by the library dftd3, with no three-body term. Each value under energies includes the change that r²SCAN+rVV10 gave on a shifted 4×4 k-mesh. The periodic cell is neutral, with one guest, and the sheet free-standing, with no substrate or field. Spin is collinear, with no spin–orbit coupling. Energies are static, with no zero-point or thermal terms, except where they say so.", "search": "The learned potential PET-MAD-S 1.6 proposed the structures. It relaxed the gas from 36 random places and turns within the sheet, each at a fixed height and within 1.9 Å of the cell's middle, and from ten above it. From 3 of the lowest of those in which the gas and the sheet stayed whole, it pulled the gas out to both sides, which gave 3 whole ways through. r²SCAN+rVV10 followed the lowest from end to end, by our own optimiser: each image was relaxed across the path, with a spring to its proposed place, and the saddles of any highest humps were then converged with no spring. A saddle's order was tested only in the gas's own vibrations. Minima were relaxed in r²SCAN+rVV10 with every atom free and the cell fixed. No way was tried on which the gas comes out in pieces or changes atoms with the sheet, and reactions weren't searched for, so a lower route or minimum may exist.", "lab_check": "This kind missed four of its five marks against measurements, in r²SCAN+rVV10, one of them only for want of two rates. The barriers out of bilayer silica's cage for Ar, Kr and Xe are 1% under, 11% over and 22% over those that we infer from release temperatures on Ru (Zhong et al., Adv. Funct. Mater. 29, 1806583), so their rise from Ar to Xe is 57% too steep. Ten wells on graphene are 19% deeper in all than values scaled from graphite's, and neon's twice as deep. Three wells' heights are within 4%. Of twelve measured limits on rates through perfect sheets, ten are met, and for two we have no rate. We found no measured barrier for a known vacancy, boundary or hole, so those are unchecked.", "known_errors": "The search can miss a lower path or minimum. Eight random cases were searched again, harder and from another seed: seven gave the same within 2 meV, and one a top 16% higher. In cells 1.8 times as large, three cases on graphene and h-BN had tops and wells within 7%. The other functionals are at the main one's lattice constant, so part of their spread is strain. In graphene and h-BN, RPBE gains about 0.8 eV for each Å by which the sheet's bonds lengthen in all, which can be most of a low barrier, and rev-vdW-DF2 a third of that. On the chalcogenides that turns the relaxations' noise into up to 0.01 eV, or all of helium's well. ", "definitions": "Energies count from the free, relaxed gas and the empty sheet, unless they say otherwise. The path runs from above the sheet to below it. A height is that of the gas's centre of mass over the sheet's middle plane, as that lies about the opening. A well is a minimum in which the gas is whole, and none of its atoms lies within 1.2 times their covalent radii's sum of one of the sheet's. A minimum that fails that test counts as bonded, but for a noble gas's. The energy that is simply called the well's is that of the lowest before the path's first hump, or where the faces are alike, of any deeper one after its last, whose mirror image would come first. One within the opening is any between the first and last humps, and can lie outside the sheet. The contacts are the shortest, and the tightest for the atoms' covalent radii, and needn't be whole shells. An element's widening is the mean move, away from the gas and within the sheet's plane, of its atom that is nearest to the gas and any up to 0.3 Å further.", "empty_sheet": {"cell": "C72", "lattice_constant_A": 2.456, "faces_are_alike": true, "widest_straight_channel_radius_to_the_nuclei_A": 1.42, "buckling_A": 0.02, "cell_moment_muB": 0}, "free_gas": {"moment_muB": 0}, "energies": {"top_over_the_free_gas_eV": {"r²SCAN+rVV10": 19.45, "HSE06+D3(BJ)": 20.18, "rev-vdW-DF2": 18.55, "RPBE+D3(0)": 18.44}, "well_over_the_free_gas_eV": {"r²SCAN+rVV10": -0.123, "HSE06+D3(BJ)": -0.137, "rev-vdW-DF2": -0.119, "RPBE+D3(0)": -0.112}, "top_over_the_well_eV": {"r²SCAN+rVV10": 19.57, "HSE06+D3(BJ)": 20.32, "rev-vdW-DF2": 18.67, "RPBE+D3(0)": 18.55}}, "agreement": {"top_over_the_free_gas": "The 4 functionals span 1.74 eV (9% of r²SCAN+rVV10's value), and agree on the sign.", "well_over_the_free_gas": "The 4 functionals span 0.025 eV (20% of r²SCAN+rVV10's value), and agree on the sign."}, "the_gas's_vibrations_per_cm": {"about": "Harmonic, with the sheet held still, and negative where imaginary. Those under about 100 are within the noise.", "at_the_top": [193, 313], "along_the_path": -76}, "what_zero_point_energy_would_add_to_the_top_eV": 0.031, "rates": {"about": "Passages a second through one opening, from the gas at 1 bar, by harmonic transition-state theory with no tunnelling: the prefactor times exp(−top/kT). The prefactor has the ideal gas's free energy, and its vibrations and zero-point energy, free and at the top, with the sheet held still and soft or imaginary modes taken as at least 50 cm⁻¹. It counts one saddle, however many alike there are, and assumes that the opening is empty, so it's rough, by a factor of ten or more. A method whose rate would exceed that at which the gas arrives at the channel is left out.", "at_25_C": {"the_gas's_entropy_J_per_mol_K": 164, "log10_of_arrivals_per_s": 8.0, "log10_of_the_prefactor_per_s": 5.1, "log10_of_the_rate_per_s": {"r²SCAN+rVV10": -323.7, "HSE06+D3(BJ)": -336.0, "rev-vdW-DF2": -308.5, "RPBE+D3(0)": -306.6}, "spread_in_decades": 29.4}, "at_400_C": {"the_gas's_entropy_J_per_mol_K": 181, "log10_of_arrivals_per_s": 7.8, "log10_of_the_prefactor_per_s": 5.3, "log10_of_the_rate_per_s": {"r²SCAN+rVV10": -140.3, "HSE06+D3(BJ)": -145.8, "rev-vdW-DF2": -133.6, "RPBE+D3(0)": -132.7}, "spread_in_decades": 13.0}}, "well_before_the_top": {"height_A": 3.47, "closest_contacts_A": ["Kr to C 3.63", "Kr to C 3.64", "Kr to C 3.79", "Kr to C 3.79", "Kr to C 3.94", "Kr to C 3.94"], "bader_charge_e": 0.0, "largest_move_of_a_sheet_atom_A": 0.03, "cell_moment_muB": 0}, "top_of_the_path": {"closest_contacts_A": ["Kr to C 1.90"], "bader_charge_e": 0.38, "widening_A": {"C": 0.19}, "largest_move_of_a_sheet_atom_A": 2.74, "sheet_bonds_opened": ["C–C from 1.42 to 3.91 Å", "C–C from 1.42 to 4.05 Å"], "cell_moment_muB": 0, "largest_opposed_moments_in_the_atoms'_spheres_muB": {"r²SCAN+rVV10": [0.53, -0.21], "HSE06+D3(BJ)": [0.53, -0.22], "rev-vdW-DF2": [0.48, -0.16], "RPBE+D3(0)": [0.48, -0.17]}, "energy_of_deforming_the_sheet_alone_eV": 15.39}, "path": {"about": "In r²SCAN+rVV10 on the quicker settings and the coarser mesh, with the smearing's entropy. Here energies count from the first image, in which the gas is already near the sheet, at about -0.08 eV from the free gas. The images include the saddles that were climbed. The others are only roughly relaxed, on springs, and can lie a few per cent over those. Of two humps that mirror each other only one was climbed.", "images_eV": [0.0, 0.04, 0.67, 5.36, 12.97, 14.33, 16.18, 18.36, 19.52, 19.43, 19.54, 18.54, 16.87, 14.85, 11.51, 4.26, 1.22, 0.19, 0.0], "saddles": [{"eV": 19.43}]}, "structures": {"about": "Cartesian positions in Å, from r²SCAN+rVV10, of the guest and then of 24 of the sheet's atoms about its way.", "cell": [[14.737, 0.0, 0.0], [-7.368, 12.762, 0.0], [0.0, 0.0, 14.0]], "empty": ["C 0.00 1.42 0.00", "C 1.23 0.71 0.01", "C -1.23 3.55 0.00", "C 0.00 2.84 0.00", "C 2.46 -2.84 0.00", "C 1.23 -0.71 0.01", "C 2.46 -1.42 0.01", "C 2.46 1.42 0.01", "C 3.68 0.71 0.01", "C 1.23 3.55 0.00", "C 2.46 2.84 0.01", "C 3.68 -0.71 0.01", "C -3.68 0.71 0.00", "C -2.46 -2.84 0.00", "C -1.23 -3.55 0.00", "C -3.68 -0.71 0.00", "C -2.46 -1.42 0.00", "C -2.46 1.42 0.00", "C -1.23 0.71 0.00", "C -2.46 2.84 -0.01", "C 0.00 -2.84 0.01", "C 1.23 -3.55 0.00", "C -1.23 -0.71 0.00", "C 0.00 -1.42 0.01"], "well_before_the_top": ["Kr 1.47 -2.55 3.46", "C 0.00 1.42 0.00", "C 1.23 0.71 0.00", "C -1.23 3.55 0.01", "C 0.00 2.84 0.01", "C 2.46 -2.84 -0.02", "C 1.23 -0.71 -0.01", "C 2.46 -1.42 -0.02", "C 2.46 1.42 0.00", "C 3.68 0.71 0.00", "C 1.23 3.55 0.01", "C 2.46 2.84 0.01", "C 3.68 -0.71 -0.01", "C -3.68 0.71 0.01", "C -2.46 -2.84 0.00", "C -1.23 -3.54 -0.01", "C -3.68 -0.71 0.01", "C -2.46 -1.42 0.00", "C -2.46 1.42 0.01", "C -1.23 0.71 0.00", "C -2.46 2.84 0.01", "C 0.00 -2.84 -0.02", "C 1.23 -3.55 -0.02", "C -1.23 -0.71 0.00", "C 0.00 -1.42 -0.01"], "top_of_the_path": ["Kr 0.07 -0.77 0.72", "C -0.03 1.53 -0.80", "C 1.21 0.92 -0.60", "C -1.27 3.63 -0.71", "C -0.03 2.94 -0.68", "C 2.54 -2.97 0.69", "C 1.73 -1.61 2.33", "C 2.62 -1.63 1.23", "C 2.40 1.44 -0.13", "C 3.59 0.68 0.26", "C 1.21 3.61 -0.42", "C 2.42 2.88 -0.19", "C 3.64 -0.73 0.62", "C -3.73 0.75 -0.55", "C -2.38 -2.75 0.40", "C -1.18 -3.55 0.80", "C -3.71 -0.67 -0.29", "C -2.46 -1.35 -0.08", "C -2.54 1.51 -0.79", "C -1.31 0.83 -0.81", "C -2.51 2.92 -0.76", "C 0.14 -3.18 1.42", "C 1.31 -3.71 0.76", "C -1.40 -0.51 -0.45", "C 0.67 -2.39 2.48"]}, "run_times": ["r²SCAN+rVV10 relaxations of the perfect sheet's unit in VASP, at eight lattice constants (2 atoms): 292 s on 8 vCPUs (AMD EPYC).", "r²SCAN+rVV10 relaxation in VASP, with any trials of other spin states, 5 runs (72 to 73 atoms): 331 to 7,818 s each on 16 vCPUs (AMD EPYC, Intel Xeon).", "a search for resting places and paths, by the learned potential PET-MAD-S 1.6 (73 atoms): 1,291 s on 8 vCPUs (AMD EPYC).", "r²SCAN+rVV10 relaxation of one image across its path, in VASP, 20 runs (73 atoms): 729 to 3,265 s each on 16 vCPUs (AMD EPYC, Intel Xeon).", "r²SCAN+rVV10 search for a saddle in VASP, with the guest's vibrations and any trials of other spin states there (73 atoms): 13,845 s on 16 vCPUs (AMD EPYC).", "single points in VASP, with any trials of other spin states, by r²SCAN+rVV10, rev-vdW-DF2, RPBE+D3(0), 3 runs (72 to 73 atoms): 2,871 to 13,844 s each on 16 vCPUs (AMD EPYC, Intel Xeon).", "single points in VASP, with any trials of other spin states, by r²SCAN+rVV10, HSE06+D3(BJ), 3 runs (72 to 73 atoms): 1,729 to 7,535 s each on 32 vCPUs (AMD EPYC, Intel Xeon).", "single points in VASP, with any trials of other spin states, by r²SCAN+rVV10 (72 atoms): 7,324 s on 16 vCPUs (AMD EPYC).", "single points in VASP, with any trials of other spin states, by r²SCAN+rVV10, rev-vdW-DF2, RPBE+D3(0) (1 atoms): 189 s on 8 vCPUs (AMD EPYC).", "single points in VASP, with any trials of other spin states, by r²SCAN+rVV10, HSE06+D3(BJ) (1 atoms): 128 s on 8 vCPUs (AMD EPYC).", "single points in VASP, with any trials of other spin states, by r²SCAN+rVV10 (1 atoms): 73 s on 8 vCPUs (AMD EPYC)."]}